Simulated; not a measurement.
{"stack_from_the_bottom_up": "Ru(0001) | about 45 O atoms per nm² | Ru(0001)", "subject": "The electrical resistance and the adhesion of a join that holds foreign atoms, such as an etch, a precursor or the air leaves, as at the floor of a via in a chip's wiring.", "series": ["Conductors on both sides of about 45 O atoms per nm² (what changes is the conductor)", "Ru(0001) | about 45 O atoms per nm² | another conductor (what changes is that conductor, and with it the match of the lattices)", "O between two crystals of Ru(0001) (what changes is its amount)"], "method": {"structure": "Plane-wave PAW r²SCAN in our DFT code, at 0 K, with a smooth cutoff centred on 540 eV and no spin–orbit coupling. The slab has 128 atoms and 57 Å², with vacuum beyond it and a dipole correction. Its crystals share one plane lattice, at which each bulk was relaxed along the normal. Each lead's outer planes keep that bulk's spacing, and the upper ones move as one block. The rest was relaxed with 12 k-points in the plane and 0.2 eV of Gaussian smearing, with spin. The candidate forms were ranked without spin, and only the lowest few were tried with it.", "search": "The learned potentials PET-MAD-XS and PET-MAD proposed forms, in 4,095 relaxations and short anneals. Those varied each crystal's translation and twin, the foreign atoms' places, and the number of each lead's atoms at its face (by whole formula units), which come from or go to its bulk. The first, independent searches ended 0.14, 0.22, 0.44 and 0.49 J/m² over PET-MAD's lowest, and others went on from their forms, so a lower one may well exist. r²SCAN relaxed 12 forms, and the lowest that kept both leads' crystals whole is given, whose start PET-MAD had put 0.02 J/m² over its own. The faces, their orientation and the repeat were chosen, and the foreign atoms were kept at the join and from forming a gas's molecules, so their loss wasn't tried.", "resistance": "Landauer transmission at zero bias between two semi-infinite perfect crystals, from plane-wave PAW DFT in our DFT code, in r²SCAN, PBEsol and LDA, all on one structure. The junction's potential comes from a slab of 227 atoms, with about 15 Å or more of each crystal, k-points that span 38 Å or more, a Gaussian smearing of 0.1 eV and no search for lower electronic states. Each crystal's potential comes from a bulk run of its own. The plane waves fade out smoothly around 540 eV in r²SCAN, 510 eV in PBEsol and 540 eV in LDA. The conductance per area, G, is averaged over the electrons' energies at 300 K, with the atoms at rest, and is summed over 100 inequivalent k-points in r²SCAN, on a fixed mesh of 14×14. With G₁ and G₂ the perfect crystals' ballistic conductances, the specific resistance is 1/G − (1/G₁ + 1/G₂)/2, a formula that takes the arriving electrons' directions to be randomised. G is both spins' sum, as if they mixed freely in the crystals. 1 fΩ m² is 10⁻¹⁵ Ω m².", "adhesion": "The work of separation is the least that was found for a cut at the join, with the foreign atoms free to take any place on either face, so a fast crack may need more. The leads' atoms only relax after each such move, though that can rebuild a face. None comes from or goes to the bulk on parting, so the faces keep any vacancies of the join. The potentials relaxed 929 partings, and r²SCAN their best 5. Those came from two independent searches, whose works differed by 0.30 J/m² (41.6%). They tried other places for the foreign atoms only in cuts that ran among them or within about a plane of the nearest, though then from any depth, and only relaxed the other cuts. Each half keeps the stack's plane lattice, and was shaken and relaxed by r²SCAN, with no other search for reconstructions. The energies are single points with 28 k-points and 0.15 eV of smearing, extrapolated to none, each with a search for lower electronic states, which tries other magnetic orders in r²SCAN only. PBEsol and RPBE use r²SCAN's structures, scaled evenly to their own mean volume of the two leads."}, "checks_and_errors": {"resistance": "This method missed its lab check. On sharp joins of 27 pairs of elemental metals, the main method differed from the resistances measured in cold, mostly sputtered multilayers by a factor of 1.8 on average, with 16 too high, and several off by over threefold. A magnet counted by a quarter of the sum of its two spins' resistances. Without the 4 pairs that mix most in those samples the mean factor was 1.6. Where two pairs' measurements differ by over 75%, it ordered them rightly 83% of the time. Through a layer of h-BN it was many orders of magnitude under the one measurement, whose transferred sheet may not have been in clean contact. We found no usable measurement for a conducting liner, a residue or a compound's join. As a second code, SIESTA with TBtrans repeated 88 of our smaller junctions in PBEsol, on the same structures and by the same formula. Of those, 53 had a liner or residue, and 81 were drawn at random. It gave no result on 2 more. It hadn't finished 2 more. Our DFT code's whole resistance differed from SIESTA's by a median 1.9%, and by at most 17%.", "adhesion": "Works of adhesion missed our lab check, on 12 similar pairs, nearly all with Cu. Clean cells at 0 K differed from the measurements, most of which were made hot, by 99% of their size on average (10 too high).", "our_tests_of_these_stacks": "In 12 stacks, longer leads with refined k-points moved the resistance by under 4%, but by 9% through graphene. In eight, denser k-points moved the work by under 1%. The structure is far less sure. Nearly tied forms have differed twofold in resistance. In ten such joins a repeat of 1.6 to 2 times the area, with nearly the same amount, changed the resistance by a median 11% and by up to 33%. It changed the work by a median 11% and by up to 43%, except that the weakest join's doubled. Those changes include any misses of the searches. In 12 drawn at random, a search of twice the effort from another seed ended over 0.01 J/m² lower twice and higher twice, by up to 0.09 J/m² (about 4% of a typical work). ", "limits": "A join with foreign atoms is in the lowest form that was found with the conductors' faces free to rearrange, and not as a process would leave it. Leads of one conductor are aligned or twinned, so their clean join has no ordinary grain boundary and little or no resistance, whereas two conductors' has its own. The repeat is too small for wide islands. Semilocal functionals can make an oxide or a halide conduct too well."}, "layers_in_r²SCAN": {"lower Ru": {"crystal": "hcp", "surface_cells": 9, "principal_strains_in_the_plane_percent": [0.0, 0.0], "strain_along_the_normal_percent": 0.0}, "O": {"atoms": {"O": 26}, "atoms_per_nm2": 45.6, "range_of_their_heights_A": 7.09}, "upper Ru": {"crystal": "hcp", "surface_cells": 9, "principal_strains_in_the_plane_percent": [0.0, 0.0], "strain_along_the_normal_percent": 0.0, "least_angle_between_its_closest_rows_and_those_of_the_crystal_below_deg": 0}, "the_conductor's_atoms_at_the_join_beyond_two_perfect_faces": 12}, "resistance": {"by_method": {"r²SCAN": {"specific_resistance_fOhm_m2": 5.6, "conductance_per_fOhm_m2": 0.1617, "perfect_crystal's_ballistic_conductance_per_fOhm_m2": 1.7, "percent_of_channels_reflected": 90.5, "specific_resistance_by_spin_fOhm_m2": {"up": 13.5, "down": 9.53}, "change_in_the_resistance_on_every_other_k_point_percent": -0.9}, "PBEsol": {"specific_resistance_fOhm_m2": 3.02, "conductance_per_fOhm_m2": 0.2766, "perfect_crystal's_ballistic_conductance_per_fOhm_m2": 1.69, "percent_of_channels_reflected": 83.6, "specific_resistance_by_spin_fOhm_m2": {"up": 6.05, "down": 6.05}, "change_in_the_resistance_on_every_other_k_point_percent": -0.8}, "LDA": {"specific_resistance_fOhm_m2": 3.01, "conductance_per_fOhm_m2": 0.278, "perfect_crystal's_ballistic_conductance_per_fOhm_m2": 1.69, "percent_of_channels_reflected": 83.6, "specific_resistance_by_spin_fOhm_m2": {"up": 6.01, "down": 6.01}, "change_in_the_resistance_on_every_other_k_point_percent": -0.7}}, "range_across_methods_as_percent_of_their_mean": 66.8, "what_it_adds_to_a_via_of_10_by_10_nm_in_r²SCAN_ohm": 56.0, "spin": "r²SCAN's resistance is with spin, and with moments of up to 0.9 μB at or near the join. Without spin the same structure has 3.33 fΩ m² (40% less). PBEsol and LDA lost those moments, which may be an artefact of r²SCAN, so the value without spin is the one to compare across methods.", "r²SCAN_without_spin": {"specific_resistance_fOhm_m2": 3.33, "conductance_per_fOhm_m2": 0.255, "perfect_crystal's_ballistic_conductance_per_fOhm_m2": 1.7, "percent_of_channels_reflected": 85.0, "change_in_the_resistance_on_every_other_k_point_percent": -0.6}}, "adhesion": {"the weakest cut": {"work_of_separation_J_m2": {"r²SCAN": 0.72, "PBEsol": 0.51, "RPBE": 0.1}, "O_atoms_on_each_half": {"lower": 7, "upper": 19}, "outer_layers_of_each_relaxed_half_ending_at_its_face": {"lower": "9 Ru / 9 Ru / 7 O", "upper": "6 O + 5 Ru (over 2.0 Å) / 6 O / 7 Ru / 7 O"}, "work_functions_of_the_parted_faces_in_r²SCAN_eV": {"lower half": 6.54, "upper half": 6.41}}}, "other_low_forms": [{"r²SCAN_energy_over_the_given_form_J_m2": 0.021, "r²SCAN_specific_resistance_fOhm_m2": 4.29}, {"r²SCAN_energy_over_the_given_form_J_m2": 0.026, "the_conductor's_atoms_at_the_join_beyond_two_perfect_faces": 11, "r²SCAN_specific_resistance_fOhm_m2": 4.53}], "with_copper_for_comparison": {"Cu(111) | about 45 O atoms per nm² | Cu(111)": {"specific_resistance_fOhm_m2": {"r²SCAN": 25.1, "PBEsol": 12.0, "LDA": 11.5}, "work_of_separation_J_m2": {"r²SCAN": 0.93, "PBEsol": 0.71, "RPBE": 0.34}, "notes": ["On parting, 4 Cu of the leads moved by over 1 Å (up to 1.6), and the work includes whatever that rebuilding gains.", "r²SCAN's resistance is with spin, and with moments of up to 0.6 μB at or near the join. Without spin the same structure has 12.2 fΩ m² (51% less). PBEsol kept moments too, so the value without spin needn't be the truer one."]}}, "bonds_and_charges_in_r²SCAN": {"O": {"its_atoms": {"O": {"atoms": 26, "mean_bader_charge_e": -0.94, "mean_hirshfeld_moment_muB": 0.03}}, "their_neighbours": {"O-O": {"shortest_A": 2.44}, "O-Ru": {"shortest_A": 1.91, "within_2.53_A": {"for_each_atom": 3.5, "mean_A": 2.04}}}, "the_leads'_atoms_within_its_range_of_heights": {"Ru": {"atoms": 12, "mean_bader_charge_e": 1.49, "mean_hirshfeld_moment_muB": 0.14}}, "the_leads'_atoms_that_it_touches_beyond_that_range": {"Ru": {"atoms": 16, "mean_bader_charge_e": 0.39, "mean_hirshfeld_moment_muB": 0.0}}}, "the leads' deeper relaxed planes": {"lower Ru": {"Ru": {"atoms": 18, "mean_bader_charge_e": 0.01, "mean_hirshfeld_moment_muB": 0.0}}, "upper Ru": {"Ru": {"atoms": 18, "mean_bader_charge_e": 0.01, "mean_hirshfeld_moment_muB": 0.0}}}, "net_bader_charge_e_per_nm2": {"O": -43.0}}, "notes": ["From the bottom up, the repeat's layers of atoms around the O are 9 Ru / 9 Ru / 7 O (over 0.7 Å) / 3 Ru / 7 O / 4 Ru / 7 O / 5 O + 5 Ru (over 1.6 Å) / 9 Ru / 9 Ru, with 2.1, 1.5, 1.4, 0.9, 1.0, 1.1, 1.6, 2.1 and 2.1 Å between their mean heights. One plane there is crossed by no bond of under 3.04 Å between the leads' atoms.", "On parting, 4 Ru of the leads moved by over 1 Å (up to 1.9), and the work includes whatever that rebuilding gains.", "A small or negative work, as in RPBE, is unsure, since these methods have no long-range dispersion and only r²SCAN relaxed the gap.", "In PBEsol and LDA: some or all of the moments that the run started with faded.", "The largest moment between the leads is 0.9 μB in r²SCAN, 0.0 μB in PBEsol and 0.0 μB in LDA.", "r²SCAN found moments of up to 0.9 μB in the stack and 1.1 μB in the upper half, counting the slab's far faces.", "PBEsol found moments of up to 0.3 μB in the upper half, counting the slab's far faces.", "RPBE found moments of up to 0.7 μB in the upper half, counting the slab's far faces."], "structure": {"about": "The relaxed slab. Its first 18 atoms and its next 18 are perfect crystal, which the lower and the upper lead continue.", "cell_A": [[8.1131, 0.0, 0.0], [-4.0565, 7.0261, 0.0], [0.0, 0.0, 41.0]], "atoms_A": [["Ru", 0.0, 0.0, 8.631], ["Ru", -1.352, 2.342, 8.631], ["Ru", -2.704, 4.684, 8.631], ["Ru", 2.704, 0.0, 8.631], ["Ru", 1.352, 2.342, 8.631], ["Ru", 0.0, 4.684, 8.631], ["Ru", 5.409, 0.0, 8.631], ["Ru", 4.057, 2.342, 8.631], ["Ru", 2.704, 4.684, 8.631], ["Ru", -2.704, 6.245, 6.5], ["Ru", 0.0, 1.561, 6.5], ["Ru", -1.352, 3.903, 6.5], ["Ru", 0.0, 6.245, 6.5], ["Ru", 2.704, 1.561, 6.5], ["Ru", 1.352, 3.903, 6.5], ["Ru", 2.704, 6.245, 6.5], ["Ru", 5.409, 1.561, 6.5], ["Ru", 4.057, 3.903, 6.5], ["Ru", 5.528, 2.801, 30.934], ["Ru", 6.88, 0.459, 30.934], ["Ru", 4.175, 5.143, 30.934], ["Ru", 2.823, 2.801, 30.934], ["Ru", 4.175, 0.459, 30.934], ["Ru", 1.471, 5.143, 30.934], ["Ru", 0.119, 2.801, 30.934], ["Ru", 1.471, 0.459, 30.934], ["Ru", -1.233, 5.143, 30.934], ["Ru", 6.88, 2.021, 33.065], ["Ru", 4.175, 6.705, 33.065], ["Ru", 5.528, 4.363, 33.065], ["Ru", 4.175, 2.021, 33.065], ["Ru", 1.471, 6.705, 33.065], ["Ru", 2.823, 4.363, 33.065], ["Ru", 1.471, 2.021, 33.065], ["Ru", -1.233, 6.705, 33.065], ["Ru", 0.119, 4.363, 33.065], ["Ru", -2.807, 6.167, 14.995], ["Ru", -0.055, 1.552, 15.005], ["Ru", -1.361, 3.91, 14.952], ["Ru", 0.019, 6.203, 15.035], ["Ru", 2.715, 1.528, 15.116], ["Ru", 1.334, 3.986, 15.022], ["Ru", 2.633, 6.203, 14.881], ["Ru", 5.514, 1.534, 15.006], ["Ru", 4.072, 3.955, 15.033], ["Ru", 0.013, 0.008, 12.886], ["Ru", -1.342, 2.34, 12.908], ["Ru", 5.393, 4.678, 12.906], ["Ru", 2.683, 0.025, 12.925], ["Ru", 1.389, 2.327, 12.915], ["Ru", 0.001, 4.692, 12.908], ["Ru", 5.391, 0.008, 12.891], ["Ru", 4.032, 2.31, 12.932], ["Ru", 2.703, 4.655, 12.897], ["Ru", -2.701, 6.24, 10.747], ["Ru", 0.001, 1.574, 10.754], ["Ru", -1.349, 3.907, 10.731], ["Ru", -0.012, 6.247, 10.758], ["Ru", 2.707, 1.561, 10.737], ["Ru", 1.345, 3.902, 10.755], ["Ru", 2.704, 6.246, 10.767], ["Ru", 5.411, 1.574, 10.754], ["Ru", 4.062, 3.893, 10.756], ["Ru", 6.823, 1.973, 24.561], ["Ru", 4.22, 6.681, 24.638], ["Ru", 5.452, 4.296, 24.66], ["Ru", 4.195, 2.012, 24.592], ["Ru", 1.513, 6.728, 24.569], ["Ru", 2.831, 4.4, 24.598], ["Ru", 1.528, 2.014, 24.471], ["Ru", -1.215, 6.767, 24.587], ["Ru", 0.059, 4.448, 24.494], ["Ru", 5.541, 2.782, 26.664], ["Ru", 6.878, 0.459, 26.671], ["Ru", 4.171, 5.148, 26.695], ["Ru", 2.808, 2.789, 26.646], ["Ru", 4.18, 0.452, 26.673], ["Ru", 1.447, 5.141, 26.625], ["Ru", 0.141, 2.811, 26.657], ["Ru", 1.473, 0.5, 26.639], ["Ru", -1.234, 5.131, 26.654], ["Ru", 6.884, 2.018, 28.805], ["Ru", 4.176, 6.706, 28.819], ["Ru", 5.524, 4.362, 28.824], ["Ru", 4.169, 2.021, 28.789], ["Ru", 1.472, 6.698, 28.801], ["Ru", 2.816, 4.363, 28.81], ["Ru", 1.467, 2.024, 28.807], ["Ru", -1.238, 6.702, 28.798], ["Ru", 0.114, 4.364, 28.813], ["O", 7.486, 1.02, 20.908], ["O", -1.14, 4.039, 20.948], ["O", -3.589, 6.852, 18.664], ["O", 1.7, 2.966, 20.852], ["Ru", 4.237, 0.398, 22.397], ["O", 5.163, 3.857, 18.822], ["O", 1.009, 6.116, 20.883], ["Ru", 3.447, 3.549, 19.78], ["O", 5.63, 0.694, 18.712], ["O", 4.051, 5.267, 20.729], ["O", 2.223, 4.763, 18.894], ["Ru", 6.494, 2.337, 21.946], ["O", 6.915, 1.093, 16.671], ["O", 2.291, 0.098, 20.816], ["O", 5.177, 3.811, 22.693], ["O", -0.623, 5.751, 18.87], ["O", -3.609, 6.592, 22.725], ["Ru", -2.366, 5.453, 21.708], ["O", -0.114, 2.702, 18.926], ["O", 2.83, 1.788, 18.981], ["O", -1.398, 4.008, 16.91], ["O", 4.213, 5.322, 16.666], ["Ru", 1.023, 1.308, 19.817], ["Ru", 0.442, 4.389, 19.875], ["Ru", 2.759, 6.359, 17.787], ["O", 2.383, 4.701, 22.701], ["O", 4.214, 2.372, 16.255], ["Ru", 2.779, 6.429, 21.795], ["O", 4.671, 1.934, 21.124], ["O", -1.465, 6.806, 16.35], ["Ru", 4.025, 0.399, 19.735], ["Ru", 6.331, 2.439, 18.032], ["Ru", -2.28, 5.482, 17.886], ["O", 1.286, 2.41, 16.191], ["O", -0.01, 2.77, 23.278], ["O", -0.741, 5.746, 22.94], ["O", 1.4, 5.639, 16.47], ["Ru", 3.27, 3.034, 22.279]]}, "run_times": ["r²SCAN relaxation of a bulk crystal, in our DFT code (2 atoms): 13 s on 8 vCPUs (AMD EPYC).", "r²SCAN relaxation of the bulk crystals on their common plane lattice, in our DFT code (2 atoms): 13 s on 8 vCPUs (AMD EPYC).", "search for the stack's forms with the learned potentials PET-MAD-XS and PET-MAD, 13 runs (125 to 128 atoms): 1,599 to 4,876 s each on 16 vCPUs (AMD EPYC, Intel Xeon).", "r²SCAN relaxation of the stack, in our DFT code, 12 runs (126 to 130 atoms): 578 to 2,558 s each on 16 vCPUs (AMD EPYC, Intel Xeon, Intel Xeon 6975P-C, Intel Xeon Platinum 8488C).", "r²SCAN single point of a strained bulk crystal, in our DFT code (2 atoms): 27 s on 8 vCPUs (AMD EPYC).", "r²SCAN single point, in our DFT code (128 atoms): 14,004 s on 32 vCPUs (AMD EPYC 9755).", "r²SCAN relaxation of the stack, in our DFT code, 3 runs (127 to 128 atoms): 68 to 78 s each on one H100.", "r²SCAN single point, in our DFT code, 5 runs (127 to 128 atoms): 226 to 344 s each on one H100.", "r²SCAN single point, in our DFT code, in which at least one calculation stopped for want of memory (128 atoms): 1,544 s on 32 vCPUs (AMD EPYC 9755).", "search for the weakest cut with the learned potentials PET-MAD-XS and PET-MAD, 2 runs (128 atoms): 760 to 776 s each on 16 vCPUs (Intel Xeon).", "r²SCAN relaxation of one of the parted halves, in our DFT code, 11 runs (50 to 78 atoms): 63 to 1,736 s each on 16 vCPUs (AMD EPYC, AMD EPYC 9R45, Intel Xeon, Intel Xeon 6975P-C, Intel Xeon Platinum 8375C).", "r²SCAN single point, in our DFT code, 3 runs (52 to 76 atoms): 1,600 to 6,410 s each on 16 vCPUs (Intel Xeon, Intel Xeon 6975P-C).", "PBEsol relaxation of a bulk crystal, in our DFT code (2 atoms): 8 s on 16 vCPUs (AMD EPYC).", "PBEsol single point, in our DFT code, 2 runs (52 to 76 atoms): 277 to 870 s each on 16 vCPUs (AMD EPYC, Intel Xeon).", "RPBE relaxation of a bulk crystal, in our DFT code (2 atoms): 6 s on 16 vCPUs (AMD EPYC).", "RPBE single point, in our DFT code, 2 runs (52 to 76 atoms): 335 to 501 s each on 16 vCPUs (AMD EPYC).", "PBEsol single point, in our DFT code (128 atoms): 50 s on one H100.", "RPBE single point, in our DFT code (128 atoms): 119 s on one H100.", "r²SCAN transmission in our DFT code, 4 runs (226 to 227 atoms): 136 to 331 s each on one H100.", "PBEsol transmission in our DFT code (227 atoms): 279 s on one H100.", "LDA transmission in our DFT code (227 atoms): 309 s on one H100."]}